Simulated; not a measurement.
{"formula": "KMgMoF6", "space_group": "Imma", "property": "electric field gradients and quadrupole couplings", "method": {"name": "r²SCAN+U (U = 2.7 eV on Mo)", "program": "dft", "known_error": "In our tests on 74 crystals, none a known magnet or with a U, 83 quadrupole couplings lay typically 10% from the measured ones, but small ones can be far off, and in four salts with nearly degenerate d orbitals Fe's Mössbauer splittings were mostly 1.6 to 3 times too large."}, "notes": ["The gradients are for atoms at rest. Vzz is the tensor's principal value of largest size. A coupling is the size of eQVzz/h, for the isotope's tabulated quadrupole moment Q (Stone, IAEA, INDC(NDS)-0833, 2021). A site's number counts its element's sites in the structure's order.", "The gradients are those of the magnetic state, whose order, uneven filling of the orbitals or slight distortion can give a site a gradient or an asymmetry that the structure's symmetry forbids. Where it makes a site's atoms differ, the largest is given. An NQR line leaves out the hyperfine field of that order, which would split it.", "The remaining notes are on the crystal's structure and ground state.", "The gap in r²SCAN+U may be too narrow, but a U on Mo or W can also open a gap in a crystal that is really a metal.", "r²SCAN+U can choose the wrong magnetic order, or give one to a crystal that really has none."], "caution": "The crystal's structure or ground state is in some doubt; see the notes after the results.", "structure": {"cell": {"a": 7.317, "b": 7.555, "c": 10.576}, "sites": [["K", "4e", 0, 0.25, 0.545], ["Mg", "4c", 0.25, 0.25, 0.25], ["Mo", "4a", 0, 0, 0], ["F", "4e", 0, 0.25, 0.2962], ["F", "4e", 0, 0.25, 0.917], ["F", "16j", 0.2152, 0.0657, 0.1159]], "relaxed_in": "r²SCAN+U (U = 2.7 eV on Mo)", "starting_structure": "a calculated one from the Alexandria database"}, "values": {"sites": {"K": {"Vzz_1e21_V_per_m2": -1.46, "asymmetry": 0.78, "isotope": "39K", "quadrupole_coupling_size_MHz": 2.13, "highest_NQR_line_MHz": 1.17}, "Mg": {"Vzz_1e21_V_per_m2": -1.97, "asymmetry": 0.11, "Vzz_axis": "towards a neighbouring F", "isotope": "25Mg", "quadrupole_coupling_size_MHz": 9.47, "highest_NQR_line_MHz": 2.83}, "Mo": {"Vzz_1e21_V_per_m2": -4.76, "asymmetry": 0.73, "isotope": "95Mo", "quadrupole_coupling_size_MHz": 2.53, "highest_NQR_line_MHz": 0.701}, "F1": {"Vzz_1e21_V_per_m2": 3.35, "asymmetry": 0.61}, "F2": {"Vzz_1e21_V_per_m2": 9.22, "asymmetry": 0.53}, "F3": {"Vzz_1e21_V_per_m2": 7.33, "asymmetry": 0.3}}}, "ground_state": {"method": "r²SCAN+U", "program": "dft", "energy_above_hull_meV_per_atom": 31, "magnetic_order": "ferromagnetic", "kind_of_order_is_decided_in_this_method": false}, "notes_on_the_results": {"notes": ["Among the atoms of Mg, Vzz lies along 2 different directions.", "The remaining notes are on the crystal's structure and ground state.", "The magnetic order is undecided, since the lowest states are too close to rank with confidence.", "The gap depends on the order: in r²SCAN+U and on the same k-points, another state, with opposed spins and no net moment, has a gap that is 0.33 eV wider."]}, "run_times": {"this_property": ["r²SCAN+U single point with electric field gradients (18 atoms, 128 k-points, spin-polarised): 20 s on 16 vCPUs (Intel Xeon)."]}}